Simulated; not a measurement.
{"formula": "Cu2CdSiSe2S2", "space_group": "C2", "property": "point defect", "of": {"defect": "Cd vacancy"}, "method": {"name": "HSE06 supercell at one k-point, with the atoms held where r²SCAN left them after a search in PBEsol, and corrected for its size", "program": "VASP 6.6.1, with our DFT code for the band gap and the permittivities, our DFT code for the step to the valence-band top, and pydefect 0.10.1 for the correction", "known_error": "This sort of defect wasn't checked systematically, but donors' levels deeper than 0.1 eV were 0.3 eV from measured ones on average, and anion vacancies' 0.5 eV. Any check of this hybrid's levels against measurement, here or in the notes, used r²SCAN's step from the supercell's highest filled level to the valence-band top. None was repeated with the hybrid's own step, which is used here. That step is calculated in our DFT code, and is taken to be the same in VASP."}, "notes": ["Charges from +2 to −2 were calculated, in a supercell of 48 atoms whose images lie 10.3 Å apart. There, at one mean-value k-point, away from Γ, VASP relaxed 24 defect structures with PBEsol, and then, with r²SCAN, the best at each charge that the defect held. A relaxation stops, often at its first step in the second functional, once it is predicted to gain under 4 meV more in the first or 8 meV in the second, and that gain is counted. One that runs out of steps may have up to 50 meV left. The size correction (after Kumagai and Oba) uses a static permittivity of 9.6 to 10.7 by axis.", "The remaining notes are on the crystal's structure and ground state.", "r²SCAN puts Cu's and Ag's filled d levels too high, so such a compound's gap is typically 0.6 to 1.1 eV too narrow, and can close."], "caution": "Some of these results are doubtful; see the notes after them.", "values": {"host_band_gap_eV": 1.86, "stable_charges": [0, -1, -2], "transition_levels": [{"charges": "0/-1", "above_valence_band_eV": null, "below_conduction_band_eV": null}, {"charges": "-1/-2", "above_valence_band_eV": null, "below_conduction_band_eV": null}]}, "structure": {"cell": {"a": 11.878, "b": 5.59, "c": 5.598, "beta": 117.18}, "sites": [["Cu", "4c", 0.2504, 0, 0.2791], ["Cd", "2a", 0, 0.4972, 0], ["Si", "2b", 0, 0.018, 0.5], ["Se", "4c", 0.1342, 0.7866, 0.8546], ["S", "4c", 0.1269, 0.2277, 0.4059]], "relaxed_in": "r²SCAN", "starting_structure": "a calculated one from the Open Quantum Materials Database"}, "ground_state": {"method": "r²SCAN", "program": "our DFT code", "energy_above_hull_meV_per_atom": 12, "magnetic_order": "none"}, "notes_on_the_results": {"notes": ["VASP then ran HSE06 on three of the defect's structures and on the perfect cell, with the atoms held. Those are the states that were stable in r²SCAN or might become so, and the hybrid hasn't tested any other charge. The valence-band top is the perfect cell's highest level, moved by HSE06's own step from its k-point to the true top, and the gap of 1.9 eV is HSE06's by our DFT code. The step from the perfect cell's highest filled level to the valence-band top is 0.23 eV, by two HSE06 runs in our DFT code on r²SCAN's structures: the perfect supercell at its one k-point, and the crystal's own cell on a k-mesh. Having only one k-point shifts that level, usually downwards through the exact exchange, and counting the step from it cancels that error.", "A carrier is widely spread in the hybrid. In so small a cell its exchange with itself and the size correction then make its level too deep, so that isn't settled. In our tests such acceptors came out 0.15 to 0.35 eV deeper than measured.", "As the Fermi level rises through the gap, the defect's charge goes from 0 to −1, then −2. (0/−1) isn't settled, and came out 0.11 eV above the valence-band top and 1.75 eV below the conduction-band bottom. (−1/−2) isn't settled, and came out 0.54 eV above the valence-band top and 1.33 eV below the conduction-band bottom. No positive state was found to be stable in the gap.", "Counting from the valence-band top, the study from r²SCAN's energies, in the same gap, has (0/−1) not settled; (−1/−2) at 0.38 eV.", "At a charge of −2, its 2 nearest S (at first 2.56 Å away) move about 0.1 Å inwards, and its 2 nearest Se (at first 2.65 Å away) move about 0.2 Å inwards. At a charge of −1, with one unpaired electron and 49% of the atoms' spin on two Se and four Cu, its 2 nearest S (at first 2.56 Å away) move about 0.15 Å inwards, and its 2 nearest Se (at first 2.65 Å away) move about 0.25 Å inwards. At a charge of 0, its 2 nearest S (at first 2.56 Å away) move about 0.15 Å inwards, and its 2 nearest Se (at first 2.65 Å away) move about 0.25 Å inwards.", "At a charge of 0 and −1 a carrier has a wide orbital, which in so small a cell gains up to 0.13 eV too much by exchange with itself, so it may be bound that much less.", "At a charge of +1 and 0 at least one starting structure didn't settle, or rearranged the whole cell, and is left out. At a charge of 0 or above, the vacancy's holes can bond the anions around it in many ways. So further starting structures brought those anions together, or moved one towards the empty site. The most promising new structures, if any, were also relaxed in r²SCAN, and count where it finds them clearly lower. A still lower one isn't ruled out."]}, "run_times": {"this_property": ["Our DFT code, r²SCAN single point (8 atoms, 60 k-points): 9 s on 4 vCPUs (Intel Xeon 6975P-C).", "Our DFT code, HSE06 single point with band energies (8 atoms, 5×5×5 k-mesh, bands at 2 k-points): 2.1 min on 16 vCPUs (AMD EPYC).", "Our DFT code, r²SCAN single point with band energies (8 atoms, 128 k-points, bands at 4 k-points): 16 s on 4 vCPUs (AMD EPYC).", "Our DFT code, r²SCAN DFPT Γ-point phonons, permittivity and Born charges with their ground state (8 atoms, 128 k-points, 363-point k-mesh for the density and further k-points of its own for the field's response): 6.0 min on 4 vCPUs (Intel Xeon 6975P-C).", "pydefect, finite-size charge corrections, 20 runs: 2 to 4 s each on 4 vCPUs, summing to 60 s.", "Our DFT code, HSE06 single point of the perfect supercell for the step to the valence-band top (48 atoms, 1 k-point): 87 s on 16 vCPUs (Intel Xeon).", "Our DFT code, HSE06 single point with band edges for the step to the valence-band top (8 atoms, 125 k-points): 99 s on 16 vCPUs (Intel Xeon).", "Its runs, timed or not, include those on the perfect crystal, and the semilocal search for the defect's structures."]}}